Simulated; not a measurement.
{"series": "The ions of Ta(NtBu)(NEtMe)ₙ, in the gas", "what_changes": "the number of NEtMe ligands, n", "about": "These values are gathered from the members' own records, and the series may have further members that aren't given here. A pair of members is compared in the methods that have both. The methods disagree on it if two put it in opposite orders, each by more than any stated margin, and it's otherwise too close to tell if one is within that margin. Signs are counted likewise. A percentage is null where the mean size is within the margin. Agreement between methods doesn't show that they're right.", "quantities": [{"quantity": "the vertical ionisation energy, in eV", "methods_and_checks": ["Single points in PySCF, in a triple-zeta basis with diffuse functions (quadruple zeta for CCSD(T)), on ωB97X-D3(BJ) structures, with a shared spin–orbit shift and, unless the value is vertical, zero-point energy. A member may never have been made. The check that follows covers only the members that are marked as within it. On 24 measured vertical ionisation energies of transition metals' compounds (d⁰ and d¹⁰ halides and oxides, metallocenes and two carbonyls), ωB97M-V is off by a mean of 0.22 eV (2.3%), which passes the limit of 5% that was set beforehand, as do its trends."], "members": [{"member": "Ta(NtBu)", "note": "In ωB97M-V, Ta(NtBu)⁺ at the neutral's structure is a mixture of spins (⟨S²⟩ is 0.65, against 0.00 for a pure singlet), and no energy is corrected for that.", "ωB97M-V": 6.89, "PBE0-D3(BJ)": 6.73, "r²SCAN-D4": 6.6, "B2GP-PLYP-D3(BJ)": 6.73, "CCSD(T)": 6.92}, {"member": "Ta(NtBu)(NEtMe)", "ωB97M-V": 6.17, "PBE0-D3(BJ)": 5.92, "r²SCAN-D4": 5.84, "B2GP-PLYP-D3(BJ)": 5.97}, {"member": "Ta(NtBu)(NEtMe)2", "ωB97M-V": 6.32, "PBE0-D3(BJ)": 6.26, "r²SCAN-D4": 6.29, "B2GP-PLYP-D3(BJ)": 6.13}, {"member": "Ta(NtBu)(NEtMe)3", "ωB97M-V": 7.48, "PBE0-D3(BJ)": 7.03, "r²SCAN-D4": 6.77, "B2GP-PLYP-D3(BJ)": 7.35}], "agreement": {"margin": 0.05, "all methods": {"on_each_member's_sign": {"agree": 4, "disagree": 0}, "on_each_pair's_order": {"agree": 6, "disagree": 0}}, "PBE0-D3(BJ) against ωB97M-V": {"on_each_member's_sign": {"agree": 4, "disagree": 0}, "on_each_pair's_order": {"agree": 6, "disagree": 0}, "mean_difference": -0.23, "mean_absolute_difference_as_percent_of_the_mean_size": 3.4, "mean_absolute_difference_in_changes_between_members_as_percent_of_their_mean_size": 28.0}, "r²SCAN-D4 against ωB97M-V": {"on_each_member's_sign": {"agree": 4, "disagree": 0}, "on_each_pair's_order": {"agree": 6, "disagree": 0}, "mean_difference": -0.34, "mean_absolute_difference_as_percent_of_the_mean_size": 5.1, "mean_absolute_difference_in_changes_between_members_as_percent_of_their_mean_size": 46.2}, "B2GP-PLYP-D3(BJ) against ωB97M-V": {"on_each_member's_sign": {"agree": 4, "disagree": 0}, "on_each_pair's_order": {"agree": 6, "disagree": 0}, "mean_difference": -0.17, "mean_absolute_difference_as_percent_of_the_mean_size": 2.5, "mean_absolute_difference_in_changes_between_members_as_percent_of_their_mean_size": 5.3}}}, {"quantity": "the adiabatic ionisation energy, in eV", "methods_and_checks": ["Single points in PySCF, in a triple-zeta basis with diffuse functions (quadruple zeta for CCSD(T)), on ωB97X-D3(BJ) structures, with a shared spin–orbit shift and, unless the value is vertical, zero-point energy. A member may never have been made. Each ion has the lowest form that any start reached. Other isomers weren't searched for, and may lie lower. The check that follows covers only the members that are marked as within it. On 23 measured adiabatic ionisation energies of transition metals' compounds (small oxides, carbonyls, Cp compounds and three monofluorides), ωB97M-V is off by a mean of 0.22 eV (2.9%), which passes the limit of 5% that was set beforehand, as do its trends."], "members": [{"member": "Ta(NtBu)", "note": "The methods disagree on the spin of Ta(NtBu)⁺: the triplet is lower in PBE0-D3(BJ) and r²SCAN-D4, by up to 0.06 eV. The relaxed Ta(NtBu)⁺ is taken as the singlet in every method. In ωB97M-V, Ta(NtBu)⁺ is a mixture of spins (⟨S²⟩ is 0.63, against 0.00 for a pure singlet), and no energy is corrected for that.", "ωB97M-V": 6.89, "PBE0-D3(BJ)": 6.74, "r²SCAN-D4": 6.64, "B2GP-PLYP-D3(BJ)": 6.77, "CCSD(T)": 6.97}, {"member": "Ta(NtBu)(NEtMe)", "note": "Ta(NtBu)(NEtMe)⁺ has 1 new Ta–C contact at a bonding distance (2.64 Å). So this value isn't comparable with an intact ion's.", "ωB97M-V": 5.86, "PBE0-D3(BJ)": 5.62, "r²SCAN-D4": 5.55, "B2GP-PLYP-D3(BJ)": 5.7}, {"member": "Ta(NtBu)(NEtMe)2", "note": "Ta(NtBu)(NEtMe)2⁺ has 2 new Ta–C contacts at a bonding distance (2.62, 2.76 Å) and 1 new Ta–H contact at a bonding distance (2.30 Å). So this value isn't comparable with an intact ion's.", "ωB97M-V": 5.68, "PBE0-D3(BJ)": 5.54, "r²SCAN-D4": 5.55, "B2GP-PLYP-D3(BJ)": 5.41}, {"member": "Ta(NtBu)(NEtMe)3", "ωB97M-V": 6.96, "PBE0-D3(BJ)": 6.7, "r²SCAN-D4": 6.56, "B2GP-PLYP-D3(BJ)": 6.88}], "agreement": {"margin": 0.05, "all methods": {"on_each_member's_sign": {"agree": 4, "disagree": 0}, "on_each_pair's_order": {"agree": 4, "disagree": 1, "too_close_to_tell": 1}}, "PBE0-D3(BJ) against ωB97M-V": {"on_each_member's_sign": {"agree": 4, "disagree": 0}, "on_each_pair's_order": {"agree": 5, "disagree": 0, "too_close_to_tell": 1}, "mean_difference": -0.197, "mean_absolute_difference_as_percent_of_the_mean_size": 3.1, "mean_absolute_difference_in_changes_between_members_as_percent_of_their_mean_size": 9.2}, "r²SCAN-D4 against ωB97M-V": {"on_each_member's_sign": {"agree": 4, "disagree": 0}, "on_each_pair's_order": {"agree": 4, "disagree": 1, "too_close_to_tell": 1}, "mean_difference": -0.273, "mean_absolute_difference_as_percent_of_the_mean_size": 4.3, "mean_absolute_difference_in_changes_between_members_as_percent_of_their_mean_size": 17.9}, "B2GP-PLYP-D3(BJ) against ωB97M-V": {"on_each_member's_sign": {"agree": 4, "disagree": 0}, "on_each_pair's_order": {"agree": 6, "disagree": 0}, "mean_difference": -0.157, "mean_absolute_difference_as_percent_of_the_mean_size": 2.5, "mean_absolute_difference_in_changes_between_members_as_percent_of_their_mean_size": 12.5}}}, {"quantity": "the adiabatic electron affinity, in eV", "methods_and_checks": ["Single points in PySCF, in a triple-zeta basis with diffuse functions (quadruple zeta for CCSD(T)), on ωB97X-D3(BJ) structures, with a shared spin–orbit shift and, unless the value is vertical, zero-point energy. A member may never have been made. Each ion has the lowest form that any start reached. Other isomers weren't searched for, and may lie lower. The check that follows covers only the members that are marked as within it. On 36 measured adiabatic electron affinities of transition metals' compounds (mostly oxides and carbonyls, with only two halides), ωB97M-V is off by a mean of 0.20 eV (9.8%), which passes the limit of 12% that was set beforehand, as do its trends."], "members": [{"member": "Ta(NtBu)", "note": "In the reference determinant of CCSD(T), Ta(NtBu)⁻ is a mixture of spins (⟨S²⟩ is 2.20, against 2.00 for a pure triplet), which makes CCSD(T) and B2GP-PLYP-D3(BJ) less sure.", "ωB97M-V": 0.41, "PBE0-D3(BJ)": 0.55, "r²SCAN-D4": 0.63, "B2GP-PLYP-D3(BJ)": 0.22, "CCSD(T)": 0.5}, {"member": "Ta(NtBu)(NEtMe)", "ωB97M-V": 0.7, "PBE0-D3(BJ)": 0.6, "r²SCAN-D4": 0.64, "B2GP-PLYP-D3(BJ)": 0.5}, {"member": "Ta(NtBu)(NEtMe)2", "ωB97M-V": 0.53, "PBE0-D3(BJ)": 0.43, "r²SCAN-D4": 0.43, "B2GP-PLYP-D3(BJ)": 0.54}, {"member": "Ta(NtBu)(NEtMe)3", "note": "In ωB97M-V the anion lies above the neutral and a free electron, so it's at best metastable.", "ωB97M-V": -0.32, "PBE0-D3(BJ)": -0.39, "r²SCAN-D4": -0.35, "B2GP-PLYP-D3(BJ)": -0.56}], "agreement": {"margin": 0.05, "all methods": {"on_each_member's_sign": {"agree": 4, "disagree": 0}, "on_each_pair's_order": {"agree": 3, "disagree": 1, "too_close_to_tell": 2}}, "PBE0-D3(BJ) against ωB97M-V": {"on_each_member's_sign": {"agree": 4, "disagree": 0}, "on_each_pair's_order": {"agree": 4, "disagree": 1, "too_close_to_tell": 1}, "mean_difference": -0.0325, "mean_absolute_difference_as_percent_of_the_mean_size": 20.9, "mean_absolute_difference_in_changes_between_members_as_percent_of_their_mean_size": 23.6}, "r²SCAN-D4 against ωB97M-V": {"on_each_member's_sign": {"agree": 4, "disagree": 0}, "on_each_pair's_order": {"agree": 4, "disagree": 1, "too_close_to_tell": 1}, "mean_difference": 0.0075, "mean_absolute_difference_as_percent_of_the_mean_size": 20.9, "mean_absolute_difference_in_changes_between_members_as_percent_of_their_mean_size": 31.1}, "B2GP-PLYP-D3(BJ) against ωB97M-V": {"on_each_member's_sign": {"agree": 4, "disagree": 0}, "on_each_pair's_order": {"agree": 5, "disagree": 0, "too_close_to_tell": 1}, "mean_difference": -0.155, "mean_absolute_difference_as_percent_of_the_mean_size": 32.7, "mean_absolute_difference_in_changes_between_members_as_percent_of_their_mean_size": 23.9}}}, {"quantity": "the peak of the total cross section for ionisation by electrons, in Å²", "methods_and_checks": ["The binary-encounter-Bethe (BEB) model, on PySCF's Hartree–Fock orbitals with its threshold moved to DFT's ionisation energy, or on G₀W₀'s levels from ωB97X-D3(BJ). Both have core potentials beyond Ne. On 1 measured peak cross section of a transition metal's compound, BEB on Hartree–Fock's levels is off by 0.30 Å² (2.0%), but that is too few to judge."], "members": [{"member": "Ta(NtBu)", "BEB on Hartree–Fock's levels": 18.8, "BEB on G₀W₀'s levels": 21.1}, {"member": "Ta(NtBu)(NEtMe)", "BEB on Hartree–Fock's levels": 27.9, "BEB on G₀W₀'s levels": 32.3}, {"member": "Ta(NtBu)(NEtMe)2", "BEB on Hartree–Fock's levels": 38.0, "BEB on G₀W₀'s levels": 44.1}, {"member": "Ta(NtBu)(NEtMe)3", "BEB on Hartree–Fock's levels": 47.8, "BEB on G₀W₀'s levels": 55.8}], "agreement": {"BEB on G₀W₀'s levels against BEB on Hartree–Fock's levels": {"on_each_member's_sign": {"agree": 4, "disagree": 0}, "on_each_pair's_order": {"agree": 6, "disagree": 0}, "mean_difference": 5.2, "mean_absolute_difference_as_percent_of_the_mean_size": 15.7, "mean_absolute_difference_in_changes_between_members_as_percent_of_their_mean_size": 19.4}}}, {"quantity": "the mean static electronic polarisability, in Å³", "methods_and_checks": ["ωB97M-V without its VV10 term, in PySCF, with all electrons in x2c-TZVPPall and diffuse functions. The polarisability is the electronic part alone, from the dipole in small static fields. The check that follows covers only the members that are marked as within it. On 16 measured polarisabilities (of hydrides, halides, three metallocenes and OsO4), ωB97M-V is off by a mean of 0.31 Å³ (3.6%), which passes the limit of 6% that was set beforehand, as do its trends."], "members": [{"member": "Ta(NtBu)", "ωB97M-V": 20.7}, {"member": "Ta(NtBu)(NEtMe)", "ωB97M-V": 27.0}, {"member": "Ta(NtBu)(NEtMe)2", "ωB97M-V": 30.3}, {"member": "Ta(NtBu)(NEtMe)3", "ωB97M-V": 36.2}]}]}